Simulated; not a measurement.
{"formula": "La2GeS5", "space_group": "P2_1/c", "property": "large polarons", "method": {"name": "r²SCAN, by Fröhlich's model and Feynman's solution of it, from the band masses, the Born charges and the vibrations at Γ", "program": "dft", "known_error": "In our tests on six simple semiconductors and halides, the electrons' coupling lay within 20% of the value that follows from measurements in five (listed by Devreese, arXiv:cond-mat/0004497) and was half of it in CuCl (whose measured phonon we took from memory), and holes, edges of d or f bands and compounds of Pb, Bi or Po weren't tested."}, "notes": ["Masses are in electron masses, at the polar phonons' energy from each band edge, and α is the Fröhlich coupling. The model leaves out short-range forces, which can trap a carrier whatever its α.", "Here k is in the reciprocal vectors of the cell that is given.", "The remaining notes are on the crystal's structure and ground state.", "The gap in r²SCAN is typically 20 to 30% too narrow, by our tests."], "caution": "The crystal's structure or ground state is in some doubt; see the notes after the results.", "values": {"electron_frohlich_coupling": 2.51, "electron_polaron_binding_meV": 81, "electron_polaron_mass_m_e": 2.9, "hole_frohlich_coupling": 2.02, "hole_polaron_binding_meV": 64, "hole_polaron_mass_m_e": 1.6, "mean_longitudinal_polar_phonon_meV": 31}, "structure": {"cell": {"a": 7.697, "b": 12.791, "c": 7.961, "beta": 101.33}, "sites": [["La", "4e", 0.1594, 0.1667, 0.1333], ["La", "4e", 0.2394, 0.5933, 0.0423], ["Ge", "4e", 0.338, 0.6166, 0.5921], ["S", "4e", 0.1297, 0.7054, 0.6966], ["S", "4e", 0.1365, 0.1206, 0.4979], ["S", "4e", 0.1713, 0.5272, 0.3823], ["S", "4e", 0.4198, 0.0068, 0.2827], ["S", "4e", 0.4641, 0.2319, 0.9511]], "relaxed_in": "r²SCAN", "starting_structure": "a measured one from the Crystallography Open Database"}, "ground_state": {"method": "r²SCAN", "program": "dft", "energy_above_hull_meV_per_atom": 0, "magnetic_order": "none"}, "notes_on_the_results": {"notes": ["ε∞ is 6.53 and ε₀ is 15.6, and 1/ε∞ − 1/ε₀, as a mean over directions, is 0.0890. The longitudinal polar modes that screen most lie between 15 and 52 meV. One mean stands for them only roughly.", "Electrons, at the zone-boundary point k = (0.5, 0, 0): the conductivity mass is 1.6, and α uses ⟨√m⟩² = 1.7. Summed over the polar modes, α is 2.51, and with a mean phonon of 31 meV the length √(ħ/2mω) is 8.4 Å. The polaron is bound by 80.8 meV, and its mass is 2.9. With the band's anisotropy, the coupling adds to the polaron's mass, to first order, as α = 2.94 would in a round band. By direction and band, the masses run from about 0.96 to 5.4 or more, so one mass stands for them only roughly.", "Holes, at Γ: the conductivity mass is 0.94, and α uses ⟨√m⟩² = 1.1. Summed over the polar modes, α is 2.02, and with a mean phonon of 31 meV the length √(ħ/2mω) is 10.6 Å. The polaron is bound by 64.1 meV, and its mass is 1.6. With the band's anisotropy, the coupling adds to the polaron's mass, to first order, as α = 2.68 would in a round band. By direction and band, the masses run from about 0.34 to 5.0 or more, so one mass stands for them only roughly. The band is no ellipsoid, and by a rough estimate its warping could change the polaron's mass by a tenth to a fifth.", "Each band within 0.12 eV of an edge is calculated out to 0.4 Å⁻¹ from it, and interpolated smoothly between the calculated directions. The conductivity mass is from the carriers' mean squared speed in those bands, by Boltzmann's weights. Their kT is set to two fifths of the phonons' energy, so that a parabolic band's current would be carried at that energy.", "For the coupling and the range of masses, a band is taken as a parabola in each direction, which understates α and the polaron's mass where it flattens further out. Where it doesn't reach the phonons' energy, the parabola is fitted where it comes nearest to that, and is rough. In the coupling, a split-off band counts by its Boltzmann factor at 300 K, or is left out if it's over 0.04 eV away and flat in some direction. A polaron's mass is the conductivity mass times the factor that Feynman's whole solution gives for the ellipsoid that best fits its band.", "The remaining notes are on the crystal's structure and ground state.", "Learned potentials relaxed some other structures of this formula and put them higher, and DFT didn't calculate them, so one may still be lower."]}, "run_times": {"this_property": ["r²SCAN DFPT Γ-point phonons, permittivity and Born charges with their ground state (32 atoms, 24 k-points, further k-points of its own for the field's response): 3.5 min on 16 vCPUs (AMD EPYC).", "r²SCAN single point with band energies, 4 runs (32 atoms, 12 k-points): from 13 s (bands at 10 k-points) to 90 s (bands at 105 k-points) on 16 vCPUs (AMD EPYC), summing to 3.3 min.", "r²SCAN single point with band energies (32 atoms, 12 k-points, bands at 1 k-point): 24 s on 4 vCPUs (AMD EPYC).", "Together these used 1.8 vCPU-hours."]}}